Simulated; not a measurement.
{"formula": "CaSi2O5", "space_group": "P-1", "property": "relaxed structure and formation energy", "method": {"name": "r²SCAN", "program": "dft", "known_error": "On oxides and halides in our tests, it missed measured formation enthalpies by 0.07 eV per atom and volumes by 1% on average. Its competing phases and elements may have used one too. Put on one zero, their energies agreed within 0.13 meV per atom in nine of ten, but about one magnetic run in fifty ended in another state."}, "notes": ["A learned potential took the relaxation's first steps, and DFT finished it. No distortion of lower symmetry was looked for, except any that an order of spins or orbitals brings, so the crystal may be unstable against one.", "The hull is built from a list of measured and predicted phases of these elements, in the same method. Most of those were relaxed by a learned potential and then loosely by DFT, which in a few left the potential's cell as it was.", "A label such as Ca1 counts that element's sites, in the structure's order.", "The measured crystal that matches it was made under high pressure, and may be only metastable at normal pressure.", "The formation energy is relative to fcc Ca, diamond Si and O₂ molecules.", "The relaxed crystal is itself among the listed phases, one from the Materials Project.", "The gap in r²SCAN is typically 20 to 30% too narrow, by our tests."], "structure": {"cell": {"a": 6.52, "b": 7.243, "c": 7.55, "alpha": 69.52, "beta": 81.62, "gamma": 84.79}, "sites": [["Ca", "2i", 0.113, 0.5291, 0.2134], ["Ca", "2i", 0.318, 0.9587, 0.3202], ["Si", "1a", 0, 0, 0], ["Si", "1h", 0.5, 0.5, 0.5], ["Si", "2i", 0.1581, 0.1841, 0.5785], ["Si", "2i", 0.3, 0.7468, 0.778], ["Si", "2i", 0.3739, 0.3015, 0.93], ["O", "2i", 0.025, 0.8477, 0.2417], ["O", "2i", 0.0696, 0.199, 0.387], ["O", "2i", 0.1204, 0.8054, 0.9339], ["O", "2i", 0.2167, 0.496, 0.9002], ["O", "2i", 0.2496, 0.3998, 0.5386], ["O", "2i", 0.2537, 0.1002, 0.9853], ["O", "2i", 0.3263, 0.9985, 0.6338], ["O", "2i", 0.3846, 0.6893, 0.5809], ["O", "2i", 0.4499, 0.6573, 0.2554], ["O", "2i", 0.4779, 0.2761, 0.1231]], "relaxed_in": "r²SCAN", "before_relaxation": {"source": "a measured one from the Crystallography Open Database", "space_group": "P-1", "cell": {"a": 6.501, "b": 7.243, "c": 7.546, "alpha": 69.6, "beta": 81.43, "gamma": 84.82}, "sites": [["Ca", "2i", 0.1109, 0.529, 0.2142], ["Ca", "2i", 0.318, 0.958, 0.3196], ["Si", "1a", 0, 0, 0], ["Si", "1h", 0.5, 0.5, 0.5], ["Si", "2i", 0.1586, 0.1835, 0.5795], ["Si", "2i", 0.3007, 0.7474, 0.7777], ["Si", "2i", 0.3747, 0.3017, 0.9296], ["O", "2i", 0.025, 0.8487, 0.2405], ["O", "2i", 0.0705, 0.1988, 0.3879], ["O", "2i", 0.1201, 0.8046, 0.9335], ["O", "2i", 0.2156, 0.4973, 0.9014], ["O", "2i", 0.2493, 0.3986, 0.5407], ["O", "2i", 0.2553, 0.1, 0.9839], ["O", "2i", 0.3277, 0.9996, 0.6331], ["O", "2i", 0.3843, 0.6882, 0.5832], ["O", "2i", 0.4492, 0.6567, 0.2566], ["O", "2i", 0.477, 0.2757, 0.1221]]}}, "values": {"formation_energy_eV_per_atom": -3.119, "energy_above_hull_meV_per_atom": 62, "cohesive_energy_eV_per_atom": 6.32, "band_gap_eV": 5.86, "gap_is_direct": false, "least_direct_gap_eV": 6.08, "density_g_per_cm3": 3.55, "volume_Å3_per_atom": 10.32, "magnetic_order": "none", "dimensions_of_bonding": 3, "is_polar": false, "nearest_neighbours_Å": {"Si–O": 1.6, "Ca–O": 2.3}, "neighbours": {"Ca1": "9 O (7 at 2.31 to 2.56 and 2 at 2.92 to 3.02 Å) [3 more O at 3.43 to 3.53 Å]", "Ca2": "8 O at 2.30 to 2.49 Å [1 more O at 3.12 Å]", "Si1 and Si2": "6 O at 1.74 to 1.86 Å [SiO₆ octahedron]", "Si3 and Si5": "4 O at 1.60 to 1.64 Å [SiO₄ tetrahedron, angles 104 to 115°]", "Si4": "5 O at 1.67 to 1.82 Å [SiO₅ square pyramid]", "O1, O4 and O7": "2 Si at 1.63 to 1.82 Å (123 to 132° apart) and 2 Ca at 2.36 to 2.49 Å", "O2": "1 Si at 1.60 Å and 2 Ca at 2.31 and 2.40 Å", "O3 and O8": "2 Si at 1.67 to 1.76 Å (144° apart) and 1 Ca at 2.30 to 2.34 Å", "O5 and O10": "2 Si at 1.64 to 1.79 Å (137 to 146° apart) and 2 Ca (1 at 2.49 to 2.56 and 1 at 2.92 to 3.02 Å)", "O6": "2 Si at 1.61 and 1.84 Å (144° apart) and 1 Ca at 2.46 Å", "O9": "2 Si at 1.63 and 1.86 Å (123° apart) and 2 Ca at 2.46 and 2.56 Å"}, "shortest_distances_of_other_pairs_Å": {"Ca–Si": 2.98, "Si–Si": 3.04, "Ca–Ca": 3.87}, "lowest_mixture_of_other_formulas": [{"formula": "CaSiO3", "space_group": "P-1", "share_of_atoms": 0.625, "formation_energy_eV_per_atom": -3.277, "structure_is_from": "the Materials Project"}, {"formula": "SiO2", "space_group": "P3_221", "share_of_atoms": 0.375, "formation_energy_eV_per_atom": -3.021, "structure_is_from": "the Materials Project"}], "energy_above_that_mixture_meV_per_atom": 62}, "measured": ["Measured at an unlisted temperature: a = 6.501 Å, b = 7.243 Å, c = 7.546 Å, α = 69.60°, β = 81.43° and γ = 84.82° (Kudoh and Kanzaki, Physics and Chemistry of Minerals, 1998; COD 9006568). That crystal was made under high pressure. The relaxed volume is 0.3% larger. In the measured cell, the relaxed fractional coordinates put every atom within 0.02 Å of its measured place.", "The measured enthalpy of formation is −3.217 eV per atom, by high-temperature oxide melt calorimetry, taken here to be of the form with space group P-1 (Schoenitz et al., Physics and Chemistry of Minerals, 2001).", "A measured enthalpy of formation is usually for about 298 K, and from the elements in their standard states. It includes zero-point motion and the heat that the compound and its elements take up from 0 K, which a calculated formation energy leaves out.", "Measured: formation enthalpy -2483 kJ/mol (by high-temperature oxide melt calorimetry).", "Measured on CaSi2O5 (C2/c): volume 10.00 Å³/atom (diffraction)."], "notes_on_the_results": {"notes": ["Through its 9 O, Ca1 shares edges with 4 Ca and 6 Si, and corners with 5 Si. Through its 8 O, Ca2 shares edges with 3 Ca and 6 Si, and corners with 3 Si. Through its 4 to 6 O, each Si shares edges with 2 to 4 Ca, and corners with 0 to 3 Ca and 3 to 6 Si (Si–O–Si 123 to 146°).", "Another structure of this formula, in space group C2/c, lies 1 meV per atom below the crystal, which counts as a tie, and its volume is about 3% smaller.", "No moments survive from a start with parallel spins.", "The band gap is indirect, from the zone-boundary point k = (0.5, 0, 0.5) to Γ. The least direct gap lies at a point near k = (0.06, 0, 0). Here k is in the reciprocal axes of the conventional cell."]}, "run_times": {"relaxation_and_ground_state": ["The learned potential PET-MAD, first guess at the structure, which DFT may not use (32 atoms): 16 s on 4 vCPUs (AMD EPYC).", "r²SCAN single point (32 atoms, 36 k-points, spin-polarised): 55 s on 4 vCPUs (Intel Xeon Platinum 8488C).", "r²SCAN single point (32 atoms, 120 k-points): 11 s on 16 vCPUs (AMD EPYC).", "r²SCAN relaxation (32 atoms, 36 k-points, 5 steps): 20 s on 4 vCPUs (AMD EPYC 9R45).", "r²SCAN single point with band energies (32 atoms, 36 k-points, bands at 140 k-points): 4 s on one H100 GPU.", "r²SCAN single point with band energies, 2 runs (32 atoms, 36 k-points): 24 s (bands at 15 k-points) and 46 s (bands at 29 k-points) on 4 vCPUs (Intel Xeon).", "Together these used 14 vCPU-minutes and 4 s of an H100."]}}